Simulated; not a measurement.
{"formula": "BaAu2Sb2", "space_group": "P2_1/m", "property": "plasma frequency and Fermi velocity", "method": {"name": "r²SCAN+rVV10", "program": "The DFT code and BoltzTraP2 26.3.1", "known_error": "In our tests on 28 metals, its plasma frequencies missed the measured ones by 13% in the median and were mostly too high, most of all in the magnets Fe and FeSn, at 1.7 and 2.6 times the measured."}, "notes": ["BoltzTraP2 interpolated the bands from 1580 irreducible k-points. The sums over the Fermi surface are at 300 K, without spin–orbit coupling. The plasma frequency is Drude's, unscreened. All electrons are taken to have one mean free path λ, which isn't calculated. Correlations that make electrons heavier are left out."], "values": {"plasma_frequency_eV": 3.9, "rms_fermi_velocity_1e5_m_per_s": 6.68, "resistivity_times_mean_free_path_1e-16_ohm_m2": 23.6, "lowest_plasma_frequency_eV": 2.38, "highest_plasma_frequency_eV": 4.53, "resistivity_times_mean_free_path_along_best_axis_1e-16_ohm_m2": 18.0, "resistivity_times_mean_free_path_along_worst_axis_1e-16_ohm_m2": 51.3}, "structure": {"cell": {"a": 4.939, "b": 4.823, "c": 11.026, "beta": 91.2}, "sites": [["Ba", "2e", 0.2395, 0.25, 0.2443], ["Au", "2e", 0.2461, 0.25, 0.6309], ["Au", "2e", 0.8108, 0.25, 0.0023], ["Sb", "2e", 0.3034, 0.25, 0.8761], ["Sb", "2e", 0.7455, 0.25, 0.5008]], "relaxed_in": "r²SCAN+rVV10", "starting_structure": "a calculated one from the Materials Project"}, "ground_state": {"method": "r²SCAN+rVV10", "program": "dft", "energy_above_hull_meV_per_atom": 0, "magnetic_order": "none"}, "notes_on_the_results": {"notes": ["The plasma frequency is 4.53 eV along b, 4.42 along a and 2.38 normal to the ab plane, with a root mean square of 3.90.", "The resistivity times λ is 18.0 × 10⁻¹⁶ Ω m² along b, 19.2 along a and 51.3 along c, with a harmonic mean of 23.6."]}, "run_times": {"this_property": ["r²SCAN+rVV10 single point with band energies, 8 runs (10 atoms, 168 k-points): from 16 s (bands at 88 k-points) to 79 s (bands at 790 k-points) on 16 vCPUs, summing to 5.6 min.", "BoltzTraP2, band interpolation and Boltzmann transport, 4 runs (10 atoms, 5 bands): from 4 s (88 irreducible k-points) to 13 s (1,580 irreducible k-points) on 4 vCPUs (Intel Xeon), summing to 29 s.", "Together these used 92 vCPU-minutes."]}}